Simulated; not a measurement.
{"formula": "AgAlTe2", "space_group": "I-42d", "property": "surface energy and band edges", "of": {"face": "(1 0 1)", "terminations": ["Te, with Al at 0.58 Å beneath it as cut", "Ag, with Te at 0.70 Å beneath it as cut"]}, "method": {"name": "r²SCAN+rVV10 on a slab, with HSE06 for the band edges that are marked so", "program": "dft", "known_error": "In our tests on ten faces, ionisation energies were on average 0.4 eV off in HSE06 and 0.8 in r²SCAN, and up to 1.1 and 1.7 too low (MgO), and seven faces' affinities 0.3 and 0.4 eV off on average, and up to 0.9 and 1.2; the surface energy is untested."}, "notes": ["The cut breaks 7.0 Ag–Te (2.78 Å) and 2.3 Al–Te (2.62 Å) bonds per nm², for the two new faces together.", "The slab's two sides differ, so its energy and stress are their means, and any pair of numbers is in the order of the terminations.", "The slab is bare and stoichiometric. A learned potential (PET-OMat) chose its cut and starting positions, from which r²SCAN+rVV10 relaxed it, with its middle held. A reconstruction may have been missed.", "The remaining notes are on the crystal's structure and ground state.", "r²SCAN+rVV10 puts Cu's and Ag's filled d levels too high, so such a compound's gap is typically 0.6 to 1.1 eV too narrow, and can close.", "With spin–orbit coupling a gap in r²SCAN+rVV10 is usually too narrow, so it needn't be nearer the real one than the gap without."], "caution": "Some of these results are doubtful; see the notes after them.", "values": {"mean_surface_energy_J_per_m2": 0.45, "ionisation_energy_eV": [5.43, 5.29], "electron_affinity_eV": [3.71, 3.57], "ionisation_energy_hse06_eV": [5.7, 5.54], "electron_affinity_hse06_eV": [3.58, 3.42], "mean_tensile_surface_stress_averaged_over_directions_N_per_m": 0.1, "outer_atoms_move_out_from_slab_middle_A": [{"Te": -0.06}, {"Ag": -1.09}]}, "structure": {"cell": {"a": 6.346, "c": 12.017}, "sites": [["Ag", "4a", 0, 0, 0], ["Al", "4b", 0, 0, 0.5], ["Te", "8d", 0.2708, 0.25, 0.125]], "relaxed_in": "r²SCAN+rVV10", "starting_structure": "a measured one from the Crystallography Open Database", "slab": {"atoms": 32, "thickness_A": 22.4, "surface_cell": {"a": 6.35, "b": 7.5, "gamma": 115.0}}}, "ground_state": {"method": "r²SCAN+rVV10", "program": "dft", "energy_above_hull_meV_per_atom": 0, "magnetic_order": "none"}, "notes_on_the_results": {"notes": ["Relaxing forms new Ag–Ag bonds of 2.93 Å.", "It moves Ag atoms by up to 1.3 Å, so the values are of a face that has rearranged, and may no longer end as it was cut.", "The values leave out spin–orbit coupling, which takes the crystal's gap from 1.71 to 1.55 eV, and can move both band edges."]}, "run_times": {"this_property": ["The learned potential PET-OMat, first guess at the structure, which DFT may not use (8 atoms): 12 s on 4 vCPUs (Intel Xeon).", "The learned potential PET-OMat, screening and relaxations of candidate slabs, 3 runs (at most 128 atoms): from 47 s (1 face) to 4.9 min (13 faces) on 16 vCPUs (Intel Xeon), summing to 7.3 min.", "r²SCAN+rVV10 relaxation in a fixed cell, 6 runs (cell with vacuum): from 99 s (24 atoms, 9 k-points, 4 steps) to 12 min (64 atoms, 3 k-points, 5 steps) on 16 vCPUs, summing to 37 min.", "r²SCAN+rVV10 single point, 8 runs (cell with vacuum): from 49 s (24 atoms, 9 k-points) to 6.5 min (64 atoms, 8 k-points) on 16 vCPUs, summing to 17 min.", "r²SCAN+rVV10 single point, 5 runs: from 26 s (8 atoms, 60 k-points) to 82 s (24 atoms, 4 k-points, cell with vacuum) on 4 vCPUs, summing to 4.0 min.", "r²SCAN+rVV10 single point with band energies, 3 runs (cell with vacuum): from 3.7 min (32 atoms, 12 k-points, bands at 20 k-points) to 13 min (64 atoms, 8 k-points, bands at 14 k-points) on 16 vCPUs (AMD EPYC), summing to 23 min.", "r²SCAN+rVV10 single point with band energies, 2 runs (8 atoms, bands at 1 k-point): 16 s (32 k-points) and 17 s (75 k-points) on 4 vCPUs (AMD EPYC).", "HSE06 single point with band energies (8 atoms, 75 k-points, bands at 4 k-points): 80 s on 16 vCPUs (Intel Xeon).", "HSE06 single point, 3 runs (cell with vacuum): from 7.9 min (24 atoms, 4 k-points) to 37 min (40 atoms, 2 k-points) on 16 vCPUs (AMD EPYC), summing to 53 min.", "Together these used 37 vCPU-hours.", "These runs were for 3 cuts of its faces together."]}}